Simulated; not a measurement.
{"formula": "Ca4Al6O13", "space_group": "I-43m", "property": "barrier to an ion's migration", "of": {"ion": "Ca", "charge": 2, "mechanism": "vacancy", "path": "the easiest"}, "method": {"name": "HSE06 in a supercell, on paths from nudged elastic bands in the learned potential PET-MAD", "program": "The DFT code, with UPET 0.3.1 and ASE 3.30 for the paths", "known_error": "In our tests on 21 barriers of charged defects in insulators, nearly all of them vacancies, HSE06 missed the measured one by 0.16 eV on average and was too low in 17, where r²SCAN missed by 0.13 eV."}, "notes": ["The barrier is the least energy, above the lowest form of one isolated vacancy, at which the hops that were found join into an endless path. The energy to make the vacancy, its binding to other defects, and zero-point motion are left out.", "The supercell has 46 atoms and repeats every 8.8 Å, with the crystal's lattice held. The vacancy is made by removing Ca²⁺, against a uniform background charge, so no polaron goes with it. The lattice is r²SCAN's, and HSE06's own could give another barrier. The potential has no notion of charge, so its own energies may be those of another charge.", "The potential's own figures and the size corrections come from structures that the learned potential PET-MAD relaxed and DFT didn't. The potential was trained on r²SCAN, and has no notion of charge.", "Each energy has its own size correction, for the strain between the defect and its periodic copies, which the potential finds in a cell of 184 atoms. By a sum over point charges, the charge's interaction with its copies makes the barrier too high by about 1.5 eV divided by the static permittivity, which wasn't calculated.", "HSE06 samples the supercell's whole zone with one special k-point.", "The search follows a limited number of forms and hops, and can miss a lower path.", "Fixed settings of the search for hops, unless a run says otherwise: BFGS relaxes the defect's forms to 0.015 eV/Å or for 150 steps, whichever comes first. Each hop is first relaxed halfway along, in up to 5 of the roomiest ways past the atoms in between. Only hops that may bear on a barrier, and a few more, get a band, by one of those ways. Another way gets one only if its middle lies below that band's top, so a lower way can be missed. A band starts with 5 to 9 images between its ends, and has springs of 1 eV/Å² and the improved tangent. FIRE moves it to 0.3 eV/Å or for 25 steps, and then, with its top image climbing and looser limits for the others, to 0.04 eV/Å or for 80 steps. A band that passes a resting place is split there. A top image that hasn't settled is then moved on its own, by BFGS. A hop is given up if its ends relax to other places, if over 0.12 eV/Å is left on its top image, or if an atom jumps over 2.2 Å between images. In a larger cell BFGS relaxes each form and saddle to 0.01 eV/Å or for 110 steps, with a saddle kept from moving along its band. Any band still running 120 minutes into the search is stopped, and so is any relaxation at 180 minutes.", "Fixed settings of DFT's correction of a hop: it takes up to 10 quasi-Newton steps, which start from the potential's force constants and move no atom over 0.2 Å. They end once the next is predicted to change the energy by under 0.02 eV, or 0.06 after the last that is allowed, and that change is added. A saddle whose first forces reach 0.15 eV/Å (rms) is also tested by a step off it, if any step is left. HSE06 takes its own such steps after the semilocal functional's, from that one's geometry and force constants wherever it has settled the cell.", "The remaining notes are on the crystal's structure and ground state.", "The gap in r²SCAN is typically 20 to 30% too narrow, by our tests."], "caution": "Some of these results are doubtful; see the notes after them.", "structure": {"cell": {"a": 8.795}, "sites": [["Ca", "8c", 0.1538, 0.1538, 0.1538], ["Al", "12d", 0.25, 0.5, 0], ["O", "2a", 0, 0, 0], ["O", "24g", 0.1397, 0.1397, 0.4101]], "relaxed_in": "r²SCAN", "starting_structure": "a calculated one from the Materials Project"}, "values": {"barrier_eV": 1.82, "path_crosses_the_crystal": "in all three directions", "hops_calculated_in_DFT": [{"between": "two Ca sites", "length_Å": 5.01, "saddle_above_the_lowest_form_eV": 1.82}], "neighbours_of_the_moving_ion": {"at_the_limiting_saddle": "3 O at 2.15 Å and 6 Al at 3.15 to 3.29 Å", "nearest_other_atom_there": "O at 3.21 Å", "nearest_O_there_had_they_not_moved": "1.95 to 2.08 Å", "nearest_O_when_it_is_on_its_lattice_site": "4 at 2.26 to 2.34 Å"}, "size_correction_in_the_barrier_eV": 0.03, "by_the_learned_potential_alone": {"barrier_eV": 1.77, "energies_along_the_limiting_hop_without_size_correction_eV": [0.0, 0.13, 1.21, 1.74, 1.58, 1.54, 1.5, 1.3, 0.86, 0.34, 0.02], "limiting_hop_bows_by_Å": 0.8}}, "ground_state": {"method": "r²SCAN", "program": "dft", "energy_above_hull_meV_per_atom": 38, "magnetic_order": "none"}, "notes_on_the_results": {"notes": ["For comparison, r²SCAN by the DFT code puts the limiting saddle 1.83 eV above the same form of the vacancy, with the same correction for the cell's size, where HSE06 has 1.82.", "On the vacancy and the saddle as r²SCAN had relaxed them, HSE06 found forces of 0.11 and 0.08 eV/Å (rms), for which the change from relaxing, under 0.02 eV, was only estimated.", "Of 2 candidate hops, the potential has a finished band for each. With no correction for the cell's size, it has the limiting hop's top at 1.74 eV. The lowest hop that this calculation left to the potential is one of 3.83 Å along ⟨110⟩, with its top at 1.06 eV.", "In the supercell the potential has 1.74 eV for the saddle that limits its own easiest path, and on the same structures, with no atom moved, a second potential, PET-OMat, has 1.82 eV.", "The remaining notes are on the crystal's structure and ground state.", "Learned potentials relaxed some other structures of this formula and put them higher, and DFT didn't calculate them, so one may still be lower."]}, "run_times": {"this_property": ["HSE06 single point, 3 runs: from 12 s (23 atoms, 2×2×2 k-mesh) to 20 s (45 atoms, 1 k-point, charged cell) on 16 vCPUs (AMD EPYC), summing to 50 s.", "r²SCAN single point, 8 runs: from 8 s (23 atoms, 2×2×2 k-mesh) to 15 s (45 atoms, 1 k-point, charged cell) on 4 vCPUs (AMD EPYC), summing to 92 s.", "The learned potential PET-MAD, relaxations and nudged elastic bands for a vacancy's hops, then single points of the smaller cell in PET-OMat (45 atoms, at least 2 paths, minima and saddles relaxed again with 183 atoms): 6.3 min on 16 vCPUs (AMD EPYC).", "The learned potential PET-MAD, finite-difference Hessian to precondition DFT's steps, 2 runs (45 atoms): 40 to 42 s each on 4 vCPUs (AMD EPYC).", "Together these used 2.1 vCPU-hours."]}}